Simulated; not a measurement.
{"material": "amorphous Hf₆₅La₁₉Ti₁₆ oxide", "nominal_atomic_percent": {"Hf": 22.38, "La": 6.54, "O": 65.58, "Ti": 5.51}, "how_its_cells_were_made": "The learned potential PET-MAD-S 1.6 cooled 6 melts of about 99 atoms (starting temperature 4300 to 4500 K) at 95 to 98 K/ps, with its pressure corrected to DFT's, to 45% of their starting temperature, and then to 300 K in a few ps. VASP, in r²SCAN+rVV10 without spin, then relaxed each glass's atoms and volume at 0 K. Springs kept the hot anions from pairing. So fast a quench leaves more disorder than a real glass has, and the composition may really crystallise or unmix.", "cell": "Number 2 of 5. One cell's values scatter about the glass's.", "atoms_in_the_cell": {"Hf": 22, "La": 6, "O": 63, "Ti": 5}, "structure": {"method": "A learned potential's quench, last relaxed in r²SCAN+rVV10 by our DFT code.", "cubic_cell_side_angstrom": 10.716, "positions_angstrom": {"Hf": [[0.11, 0.25, 2.31], [6.5, 5.04, 6.94], [9.79, 9.1, 7.15], [0.81, 7.73, 4.66], [6.59, 0.41, 8.48], [6.49, 9.96, 3.54], [8.18, 9.45, 0.95], [8.24, 7.26, 4.3], [3.97, 7.0, 4.38], [6.19, 6.9, 1.78], [3.14, 9.74, 2.96], [0.63, 6.36, 7.85], [4.42, 6.63, 9.03], [8.74, 1.72, 10.29], [5.58, 1.88, 1.19], [0.19, 4.69, 3.84], [5.67, 4.15, 3.96], [0.69, 0.09, 9.74], [8.46, 1.86, 3.62], [3.62, 10.12, 10.62], [6.39, 8.32, 6.8], [4.95, 1.15, 5.68]], "La": [[0.91, 3.85, 10.2], [9.46, 3.11, 7.03], [2.93, 9.37, 7.17], [2.71, 4.1, 6.41], [8.45, 6.46, 9.73], [0.94, 7.37, 1.15]], "O": [[7.03, 2.64, 0.11], [5.45, 1.98, 7.55], [7.55, 8.28, 2.63], [6.36, 0.07, 1.71], [9.5, 7.18, 7.74], [10.21, 4.71, 1.89], [4.66, 5.37, 5.37], [7.37, 6.62, 6.02], [4.81, 6.11, 0.2], [7.85, 9.52, 7.72], [6.96, 5.88, 3.51], [4.63, 5.67, 2.73], [9.55, 8.06, 0.63], [2.13, 6.52, 3.57], [0.33, 6.22, 9.86], [4.89, 4.57, 8.23], [2.96, 0.75, 6.04], [1.85, 3.56, 3.59], [10.55, 1.85, 9.26], [8.72, 10.54, 2.77], [2.72, 8.71, 4.7], [3.75, 0.7, 1.6], [0.27, 0.04, 6.63], [9.16, 2.19, 1.73], [10.36, 1.11, 4.13], [9.4, 3.54, 4.41], [1.99, 0.71, 3.52], [4.09, 8.59, 9.27], [7.45, 5.48, 1.01], [9.22, 3.87, 10.37], [4.65, 10.64, 4.05], [5.4, 10.19, 7.02], [1.25, 2.04, 1.36], [6.91, 3.74, 5.52], [2.28, 5.16, 0.96], [5.05, 8.27, 3.23], [0.14, 9.2, 8.88], [9.69, 8.53, 5.2], [7.62, 10.69, 10.14], [3.4, 8.62, 1.31], [7.14, 8.87, 5.07], [8.07, 1.69, 8.29], [2.57, 0.11, 9.08], [4.32, 3.17, 2.4], [9.85, 0.11, 0.46], [0.9, 2.68, 5.95], [4.36, 2.85, 4.96], [2.69, 6.25, 8.11], [8.05, 4.66, 8.0], [5.07, 0.89, 9.95], [1.58, 10.16, 0.7], [6.27, 6.85, 8.29], [4.35, 3.33, 0.02], [10.08, 6.61, 3.58], [2.8, 2.92, 8.5], [0.46, 4.39, 7.93], [4.53, 7.75, 6.29], [6.92, 3.01, 2.69], [0.84, 9.14, 2.97], [0.75, 5.68, 5.64], [6.92, 0.95, 4.69], [1.04, 8.08, 6.67], [6.83, 8.05, 0.21]], "Ti": [[2.56, 2.23, 2.56], [4.47, 2.83, 8.93], [8.58, 4.04, 1.34], [3.95, 4.77, 1.2], [1.14, 1.04, 5.41]]}}, "density": {"method": "The volume that VASP's r²SCAN+rVV10 gave after the learned potential's quench.", "known_error": "It was 4% from the measured density (root mean square) in 45 oxide glasses and dense films.", "g_per_cm3": 8.11}, "thermal_conductivity": {"method": "Calculated by the harmonic theory of Allen and Feldman, in r²SCAN+rVV10 without spin, by our plane-wave PAW DFT code. That relaxed the cell's atoms again at its volume, to 0.003 eV/Å, and found its force constants by perturbation theory, at 500 eV and Γ. They were interpolated to 4×4×4 wavevectors, with the long-ranged forces of the Born charges. A mode's diffusivity sums its couplings to the others by the heat flux, and we gave that sum's delta function a Gaussian's standard deviation of 1.1 meV, which is four spacings of the lower half of the modes. The modes have Bose–Einstein statistics, and the structure is frozen at every temperature. Anharmonicity, the long free paths of sound waves, any electrons' heat and a film's interfaces are left out.", "known_error": "It usually reads low, and it failed its check on films. For about 55 bulk oxide glasses at room temperature, it gave a median 0.8 of the measured value, and 0.65 to 1.1 for eight in ten. About a quarter of those were measured as diffusivities, which we multiplied by our own heat capacities. For 19 oxide and nitride films the median was 0.8 too, but that range was 0.5 to 1.6, and it predicted the changes between one laboratory's films no better than assuming none. In–Zn and In–Ga–Zn oxides read 0.45 to 0.75, and no oxide of Hf or Zr could be checked. Other temperatures are nearly unchecked, and the cold values can be much lower still, as Si₃N₄'s was at 100 K.", "at_300_k_w_per_m_k": 0.851, "along_x_y_and_z_at_300_k_w_per_m_k": [0.871, 0.832, 0.85], "by_temperature_w_per_m_k": {"100 K": 0.427, "150 K": 0.583, "200 K": 0.702, "250 K": 0.789, "300 K": 0.851, "400 K": 0.929, "500 K": 0.972, "600 K": 0.998}}, "dielectric_response": {"method": "Perturbation theory in r²SCAN+rVV10 by our DFT code, on a shifted 2×2×2 mesh, with the ions' part from the harmonic modes at Γ. One soft mode can dominate that part in a cell.", "known_error": "These weren't themselves checked against measurements. In 356 oxide cells both constants were a median 2% above those of a method in VASP, whose static constant erred by about 25% against measured oxides. That one was 1.6 to 1.8 times too high for five of nine films with much La or Zr, and only 0.4 to 0.6 of the four highest measured constants, those of Nb₂O₅, SrTa₂O₆, LaLuO₃ and a bismuth borate.", "electronic_dielectric_constant": 4.45, "static_dielectric_constant": 24.8, "mean_born_charges_e": {"Hf": 4.97, "La": 4.36, "O": -2.5, "Ti": 4.44}}, "notes_on_the_results": {"remarks": ["One melt gave no relaxation. The relaxation stalled."]}, "run_times": ["r²SCAN+rVV10 relaxation, perturbation theory with a field and Allen–Feldman sums in our DFT code (96 atoms): 723 s on 16 vCPUs (AMD EPYC)."]}